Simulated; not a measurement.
{"formula": "SrFeAl11", "space_group": "C2/m", "property": "Bader charges", "method": {"name": "r²SCAN, with Bader's analysis of the density", "program": "our DFT code", "known_error": "In our tests on over 100 crystals, our DFT code's and VASP's mean charges of an element differed by 0.01 e in the median, and by about 0.3 e at most, in perchlorates, where our DFT code's match a calculation with all the electrons."}, "notes": ["Sites are numbered by element in the order of the structure's list, and are given only where an element's atoms differ by 0.05 e or more.", "A Bader charge is not an oxidation state: in a salt it's usually smaller, and in an alloy it also counts how the atoms share the space.", "Our own script averages the atoms' charges, and gives any maximum of the density on a bond between two like atoms of a non-metal or metalloid to those atoms.", "Electrons between the atoms, as in an electride, count as an atom's unless the density has a maximum there.", "The remaining notes are on the crystal's structure and ground state.", "r²SCAN puts the magnetic metals Cr, Fe and Co too low in energy beside many of their compounds, so one that has been made can seem unstable, most of all where that element is among its competing phases.", "r²SCAN can give a metal moments that are too large, or that the real one lacks, and can choose the wrong order."], "structure": {"cell": {"a": 5.189, "b": 12.771, "c": 7.167, "beta": 110.03}, "sites": [["Sr", "2a", 0, 0, 0], ["Fe", "2d", 0, 0.5, 0.5], ["Al", "2c", 0, 0, 0.5], ["Al", "4e", 0.25, 0.25, 0], ["Al", "8j", 0.1082, 0.3894, 0.2367], ["Al", "8j", 0.1887, 0.1738, 0.3613]], "relaxed_in": "r²SCAN", "starting_structure": "a calculated one from the Alexandria database"}, "values": {"mean_charges_e": {"Sr": 1.25, "Fe": -1.81, "Al": 0.05}, "charges_of_unlike_sites_e": {"Al1": 0.14, "Al2": -0.18, "Al3": -0.04, "Al4": 0.23}, "mean_basin_volumes_Å3": {"Sr": 17.9, "Fe": 21.2, "Al": 16.7}}, "ground_state": {"method": "r²SCAN", "program": "our DFT code", "energy_above_hull_meV_per_atom": 59, "magnetic_order": "antiferromagnetic"}, "run_times": {"this_property": ["Our DFT code, r²SCAN single point with Bader charges (26 atoms, 216 k-points, spin-polarised): 2.5 min on 16 vCPUs (AMD EPYC)."]}}